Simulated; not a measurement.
{"formula": "RbAlP2S7", "space_group": "C2", "property": "band gap under pressure", "method": {"name": "r²SCAN+rVV10, from cells of slightly less and more volume with the shape and atoms relaxed, at 0 K", "program": "dft", "known_error": "In our tests of r²SCAN on nine mostly stiff crystals without moments, the gap's dE/d ln V was on average 1.0 eV from the measured one and its dE/dP 7 meV per GPa, though a soft crystal's error per GPa can be many times that."}, "notes": ["The remaining notes are on the crystal's structure and ground state.", "The gap in r²SCAN+rVV10 is typically 20 to 30% too narrow, by our tests."], "caution": "Some of these results are doubtful; see the notes after them.", "values": {"gap_slope_with_pressure_meV_per_GPa": -25.7, "gap_slope_with_log_volume_eV": 0.56, "least_direct_gap_slope_with_log_volume_eV": 0.56, "hydrostatic_bulk_modulus_GPa": 21.6}, "structure": {"cell": {"a": 8.555, "b": 9.579, "c": 6.436, "beta": 97.3}, "sites": [["Rb", "2a", 0, 0, 0], ["Al", "2b", 0, 0.596, 0.5], ["P", "4c", 0.2017, 0.2483, 0.5767], ["S", "2b", 0, 0.1165, 0.5], ["S", "4c", 0.1422, 0.4218, 0.7262], ["S", "4c", 0.1608, 0.623, 0.2224], ["S", "4c", 0.1833, 0.7683, 0.6764]], "relaxed_in": "r²SCAN+rVV10", "starting_structure": "a calculated one from the Open Quantum Materials Database"}, "ground_state": {"method": "r²SCAN+rVV10", "program": "dft", "energy_above_hull_meV_per_atom": 0, "band_gap_eV": 2.93, "magnetic_order": "none"}, "notes_on_the_results": {"notes": ["With 2% less and more volume (steps of 0.02 in ln V), and the shape and atoms relaxed, the pressure changes by +0.47 and −0.40 GPa, which is a bulk modulus of 21.6 GPa. Each 1% of volume changes a by 0.11%, b by 0.23% and c by 0.64%, and the angles too.", "The r²SCAN+rVV10 gap changes by −11 meV when squeezed and by +11 meV when stretched, so dE/d ln V is 0.56 eV and dE/dP is −25.7 meV per GPa.", "The gap stays direct, so the least direct gap has nearly the same slope.", "A slope of under 1 eV in the volume is within the method's error, so even its sign is unsure."]}, "run_times": {"this_property": ["r²SCAN+rVV10 relaxation in a fixed cell, 7 runs (11 atoms, 150 k-points): from 15 s (5 steps) to 34 s (7 steps) on 16 vCPUs (Intel Xeon), summing to 2.8 min.", "r²SCAN+rVV10 single point with band energies, 3 runs (11 atoms, 36 k-points, bands at 60 k-points): 10 to 14 s each on 16 vCPUs (Intel Xeon), summing to 35 s.", "Together these used 54 vCPU-minutes."]}}